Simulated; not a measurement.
{"formula": "CsRbInCl3", "space_group": "C2/m", "property": "relaxed structure and formation energy", "method": {"name": "r²SCAN+rVV10", "program": "dft"}, "notes": ["The hull is built from a list of measured and predicted phases of these elements, in the same method. Most of those were relaxed by a learned potential and then loosely by DFT, which in a few left the potential's cell as it was.", "A label such as Cl1 counts that element's sites, in the structure's order.", "The formation energy is relative to bcc Cs, bcc Rb, fcc In and Cl₂ molecules.", "Our list of phases has no other structure of this formula, so none was compared.", "The gap of a halide in r²SCAN+rVV10 is typically 25 to 35% too narrow, by our tests."], "values": {"formation_energy_eV_per_atom": -1.809, "energy_above_hull_meV_per_atom": 105, "cohesive_energy_eV_per_atom": 3.17, "band_gap_eV": 1.62, "gap_is_direct": false, "least_direct_gap_eV": 2.09, "density_g_per_cm3": 3.37, "volume_Å3_per_atom": 36.11, "magnetic_order": "none", "dimensions_of_bonding": 3, "is_polar": false, "nearest_neighbours_Å": {"In–Cl": 2.78, "Rb–Cl": 3.17, "Cs–Cl": 3.39}, "neighbours": {"Cs": "7 Cl at 3.39 to 3.60 Å", "Rb": "6 Cl at 3.17 to 3.78 Å", "In": "4 Cl (2 at 2.78, 1 at 2.87 and 1 at 3.23 Å) and 1 In at 3.41 Å [InCl₄, all to one side, with angles of 81, 88, 120 and 157°]", "Cl1": "2 In at 2.78 Å (120° apart), 2 Cs at 3.39 and 3.45 Å and 1 Rb at 3.78 Å", "Cl2": "3 Rb (1 at 3.17 and 2 at 3.31 Å), 1 In at 3.23 Å and 2 Cs at 3.46 Å", "Cl3": "1 In at 2.87 Å, 2 Rb at 3.40 Å and 3 Cs (1 at 3.57 and 2 at 3.60 Å)"}, "shortest_distances_of_other_pairs_Å": {"Rb–In": 3.84}, "lowest_mixture_of_other_formulas": [{"formula": "Cs3InCl6", "space_group": "Pbcm", "share_of_atoms": 0.556, "formation_energy_eV_per_atom": -2.076, "structure_is_by_analogy": true}, {"formula": "RbCl", "space_group": "Pm-3m", "share_of_atoms": 0.333, "formation_energy_eV_per_atom": -2.282, "structure_is_from": "the Materials Project"}, {"formula": "In", "share_of_atoms": 0.111}], "energy_above_that_mixture_meV_per_atom": 105}, "structure": {"cell": {"a": 19.376, "b": 4.831, "c": 9.745, "beta": 108.19}, "sites": [["Cs", "4i", 0.1575, 0, 0.07], ["Rb", "4i", 0.1546, 0, 0.5491], ["In", "4i", 0.4933, 0, 0.6701], ["Cl", "4i", 0.0073, 0, 0.188], ["Cl", "4i", 0.3264, 0, 0.6679], ["Cl", "4i", 0.3512, 0, 0.2089]], "relaxed_in": "r²SCAN+rVV10", "before_relaxation": {"source": "a calculated one from the Alexandria database", "space_group": "C2/m", "cell": {"a": 19.727, "b": 5.225, "c": 9.634, "beta": 107.18}, "sites": [["Cs", "4i", 0.1527, 0, 0.0725], ["Rb", "4i", 0.1603, 0, 0.5594], ["In", "4i", 0.4987, 0, 0.6761], ["Cl", "4i", 0.0058, 0, 0.2065], ["Cl", "4i", 0.3315, 0, 0.6623], ["Cl", "4i", 0.345, 0, 0.1996]]}}, "notes_on_the_results": {"notes": ["DFT reaches this structure both by itself and after a learned potential has taken the relaxation's first steps. No distortion of lower symmetry was looked for, except any that an order of spins or orbitals brings, so the crystal may be unstable against one.", "Through its 4 Cl, In shares corners with 2 In (In–Cl–In 120°). That count leaves out Cs and Rb.", "The RbCl in the mixture lies 5 meV per atom below its usual form, which is in space group Fm-3m (COD 9009736).", "No moments survive from a start with parallel spins.", "The band gap is indirect, from the zone-boundary point k = (0.5, 0.5, 0) to the zone-boundary point k = (1, 0, 0). The least direct gap lies at the zone-boundary point k = (0.5, 0.5, 0). Here k is in the reciprocal axes of the conventional cell."], "on_the_method": {"known_error": "On compounds with a large volume per atom in our tests, it missed measured formation enthalpies by 0.06 eV per atom and volumes by 1.7% on average. Its competing phases and elements may have used any of our builds. Put on one zero, their energies agreed within 0.13 meV per atom in nine of ten, but about one magnetic run in fifty ended in another state."}}, "run_times": {"relaxation_and_ground_state": ["The learned potential PET-MAD, first guess at the structure, which DFT may not use (12 atoms): 16 s on 4 vCPUs (AMD EPYC).", "r²SCAN+rVV10 single point, 2 runs (12 atoms, 24 k-points, spin-polarised): 18 s each on 4 vCPUs (Intel Xeon).", "r²SCAN+rVV10 relaxation, 4 runs (12 atoms): from 8 s (15 k-points, 7 steps) to 19 s (24 k-points, 11 steps) on 16 vCPUs (Intel Xeon), summing to 54 s.", "r²SCAN+rVV10 single point with band energies, 2 runs (12 atoms, 24 k-points): 10 s (bands at 75 k-points) and 12 s (bands at 34 k-points) on 16 vCPUs (Intel Xeon).", "Together these used 24 vCPU-minutes."]}}